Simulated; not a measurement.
{"formula": "Sr3Hf2O7", "space_group": "I4/mmm", "property": "surface energy and band edges", "of": {"face": "(1 0 1)", "termination": "half a plane of Sr, with O at 0.40 Å, Sr at 0.75 Å and O at 1.21 Å beneath it as cut"}, "method": {"name": "r²SCAN on a slab, with HSE06 for the band edges that are marked so", "program": "dft", "known_error": "In our tests on ten faces, ionisation energies were on average 0.4 eV off in HSE06 and 0.8 in r²SCAN, and up to 1.1 and 1.7 too low (MgO), and seven faces' affinities 0.3 and 0.4 eV off on average, and up to 0.9 and 1.2; the surface energy is untested."}, "notes": ["The band edges are the crystal's own, and leave out the face's states in the gap.", "The cut leaves half of one plane on each side, and a face that ends in a whole plane can have very different values.", "The cut breaks 27.4 Sr–O (2.77 to 2.92 Å) and 4.6 Hf–O (2.05 Å) bonds per nm², for the two new faces together.", "The slab is bare and stoichiometric. A learned potential (PET-OMat) chose its cut and starting positions, from which r²SCAN relaxed it, with its middle held. A reconstruction may have been missed.", "The values leave out spin–orbit coupling.", "The remaining notes are on the crystal's structure and ground state.", "The gap in r²SCAN is typically 20 to 30% too narrow, by our tests."], "caution": "Some of these results are doubtful; see the notes after them.", "structure": {"cell": {"a": 4.108, "c": 20.902}, "sites": [["Sr", "2a", 0, 0, 0], ["Sr", "4e", 0, 0, 0.1865], ["Hf", "4e", 0, 0, 0.4004], ["O", "2b", 0, 0, 0.5], ["O", "4e", 0, 0, 0.3014], ["O", "8g", 0, 0.5, 0.0979]], "relaxed_in": "r²SCAN", "starting_structure": "a calculated one from the Alexandria database", "slab": {"atoms": 120, "thickness_A": 20.2, "surface_cell": {"a": 8.22, "b": 10.85, "gamma": 100.9}}}, "values": {"surface_energy_J_per_m2": null, "ionisation_energy_eV": 4.36, "electron_affinity_eV": 0.08, "ionisation_energy_hse06_eV": 4.99, "electron_affinity_hse06_eV": -0.28, "gap_at_face_eV": 3.64, "empty_surface_states_below_conduction_bottom_eV": 0.64, "tensile_surface_stress_averaged_over_directions_N_per_m": 1.3, "outer_atoms_move_out_from_slab_middle_A": {"Sr": -0.4}}, "ground_state": {"method": "r²SCAN", "program": "dft", "energy_above_hull_meV_per_atom": 27, "magnetic_order": "none"}, "notes_on_the_results": {"notes": ["Relaxed in a learned potential, the crystal would itself distort in this face's cell. That may have lowered the surface energy by up to 0.12 J/m², so it isn't given as a value. The slab's free planes may have distorted too, so its other values are less sure.", "The lowest of the face's empty states lies only 0.72 eV under the vacuum level, and so may reach well outside the face.", "The surface stress isn't converged with thickness: a thinner slab gives 1.5 N/m.", "The remaining notes are on the crystal's structure and ground state.", "Another structure of this formula, one from the Materials Project in space group Ccce, lies 15 meV per atom below the crystal."]}, "run_times": {"this_property": ["The learned potential PET-OMat, first guess at the structure, which DFT may not use (12 atoms): 9 s on 4 vCPUs (AMD EPYC).", "The learned potential PET-OMat, screening and relaxations of candidate slabs, 3 runs (at most 128 atoms): from 68 s (1 face) to 9.4 min (14 faces) on 16 vCPUs (AMD EPYC), summing to 13 min.", "r²SCAN relaxation in a fixed cell, 2 runs (16 k-points, cell with vacuum): 7 s (12 atoms, 4 steps) and 14 s (24 atoms, 3 steps) on 4 vCPUs (AMD EPYC).", "r²SCAN relaxation in a fixed cell, 4 runs (cell with vacuum): from 28 s (48 atoms, 9 k-points, 5 steps) to 87 s (120 atoms, 4 k-points, 8 steps) on 16 vCPUs (AMD EPYC), summing to 3.3 min.", "r²SCAN single point, 7 runs: from 5 s (12 atoms, 9 k-points, cell with vacuum) to 59 s (48 atoms, 8 k-points, cell with vacuum) on 4 vCPUs (AMD EPYC), summing to 2.0 min.", "r²SCAN single point, 5 runs (cell with vacuum): from 19 s (48 atoms, 9 k-points) to 66 s (120 atoms, 6 k-points) on 16 vCPUs (AMD EPYC), summing to 3.0 min.", "r²SCAN single point with band energies, 3 runs (cell with vacuum): from 13 s (24 atoms, 25 k-points, bands at 23 k-points) to 2.4 min (120 atoms, 6 k-points, bands at 17 k-points) on 16 vCPUs (AMD EPYC), summing to 4.2 min.", "r²SCAN single point with band energies (12 atoms, 49 k-points, bands at 1 k-point): 4 s on 4 vCPUs (AMD EPYC).", "HSE06 single point with band energies (12 atoms, 49 k-points, bands at 2 k-points): 11 s on 16 vCPUs (AMD EPYC).", "HSE06 single point, 3 runs (cell with vacuum): from 7 s (12 atoms, 9 k-points) to 2.1 min (72 atoms, 4 k-points) on 16 vCPUs (AMD EPYC), summing to 4.3 min.", "Together these used 7.5 vCPU-hours.", "These runs were for 3 cuts of its faces together."]}}